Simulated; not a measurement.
{"formula": "K3PO4·7H2O", "space_group": "P2_1", "property": "spin–orbit splittings at the band edges", "method": {"name": "r²SCAN with spin–orbit coupling", "program": "dft", "known_error": "In our tests on 11 semiconductors with no atom heavier than tellurium, r²SCAN's split-off energies were typically 5% under the measured ones (in Carrier and Wei, arXiv:cond-mat/0403409), while its gaps are usually too narrow, and its spin splittings have had only one test against measurement (Sakano et al., arXiv:1205.3005)."}, "notes": ["The bands, and so the gap, were made self-consistent with spin–orbit coupling, with no atom moved.", "The remaining notes are on the crystal's structure and ground state.", "The gap in r²SCAN is typically 20 to 30% too narrow, by our tests."], "values": {"r²SCAN_gap_without_the_coupling_eV": 5.19, "r²SCAN_gap_with_the_coupling_eV": 5.19, "valence_top_at": "Γ", "conduction_bottom_at": "Γ", "valence_spin_splitting_meV": 0, "valence_spin_splitting_coefficient_α_eV_Å": "under 0.05", "conduction_spin_splitting_meV": 0, "conduction_spin_splitting_coefficient_α_eV_Å": "under 0.05"}, "structure": {"cell": {"a": 7.838, "b": 9.311, "c": 8.428, "beta": 108.93}, "sites": [["K", "2a", 0.0265, 0, 0.3161], ["K", "2a", 0.0745, 0.1273, 0.7673], ["K", "2a", 0.3545, 0.6045, 0.1241], ["H", "2a", 0.0389, 0.3237, 0.4142], ["H", "2a", 0.0749, 0.7786, 0.9373], ["H", "2a", 0.1155, 0.2027, 0.1343], ["H", "2a", 0.1596, 0.7684, 0.6055], ["H", "2a", 0.2629, 0.3481, 0.3466], ["H", "2a", 0.2942, 0.4724, 0.4783], ["H", "2a", 0.3314, 0.9692, 0.9906], ["H", "2a", 0.3251, 0.8467, 0.8569], ["H", "2a", 0.3423, 0.2987, 0.9523], ["H", "2a", 0.3505, 0.4163, 0.8166], ["H", "2a", 0.3437, 0.1025, 0.5137], ["H", "2a", 0.3471, 0.7865, 0.4594], ["H", "2a", 0.3666, 0.9618, 0.6243], ["H", "2a", 0.4026, 0.8792, 0.3313], ["P", "2a", 0.4749, 0.1493, 0.2479], ["O", "2a", 0.0053, 0.6948, 0.9499], ["O", "2a", 0.0311, 0.7607, 0.5377], ["O", "2a", 0.2122, 0.4413, 0.3671], ["O", "2a", 0.2667, 0.8816, 0.9369], ["O", "2a", 0.2781, 0.381, 0.8851], ["O", "2a", 0.311, 0.1772, 0.3085], ["O", "2a", 0.3103, 0.8102, 0.3402], ["O", "2a", 0.3275, 0.0619, 0.6156], ["O", "2a", 0.3899, 0.776, 0.6928], ["O", "2a", 0.412, 0.1394, 0.0549], ["O", "2a", 0.4337, 0.5066, 0.6766]], "relaxed_in": "r²SCAN", "starting_structure": "a measured one, of the deuterated compound, from the Crystallography Open Database"}, "ground_state": {"method": "r²SCAN", "program": "dft", "energy_above_hull_meV_per_atom": 0, "magnetic_order": "none"}, "notes_on_the_results": {"notes": ["Without the coupling, neither edge is a threefold level that lies clear of the other bands, so no split-off energy is given.", "Spins at the valence edge: the band's two branches lie within 1 meV of each other. Near Γ they have no splitting that is linear in k, or one with a coefficient under 0.05 eV Å. The fit gives about 0.005, which is too small to be resolved here.", "Spins at the conduction edge: the band's two branches lie within 1 meV of each other. Near Γ they have no splitting that is linear in k, or one with a coefficient under 0.05 eV Å."]}, "run_times": {"this_property": ["r²SCAN+SOC single point with band energies (58 atoms, 16 k-points, with a search for the band edges over many further k-points): 2.8 min on 16 vCPUs (AMD EPYC)."]}}